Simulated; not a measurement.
{"formula": "CdBeTe2", "space_group": "I-42d", "property": "point defect", "of": {"defect": "F on Te's site"}, "method": {"name": "r²SCAN+rVV10 supercell at one k-point, searched from several starting structures in PBEsol, corrected for its size, and set against HSE06's band edges", "program": "VASP 6.6.1, with our DFT code for the band edges and the permittivity, and pydefect 0.10.1 for the correction"}, "notes": ["Charges from +1 to −3 were calculated, in a supercell of 48 atoms whose images lie 11.4 Å apart. There, at one mean-value k-point, away from Γ, VASP relaxed 19 defect structures with PBEsol, and then, with r²SCAN+rVV10, the best at each charge that the defect held. A relaxation stops, often at its first step in the second functional, once it is predicted to gain under 4 meV more in the first or 8 meV in the second, and that gain is counted. One that runs out of steps may have up to 50 meV left. The size correction (after Kumagai and Oba) uses a static permittivity of 9.6 to 10.0 by axis.", "F₂ is taken as no richer than at 1000 K and 1 bar, and all else is at 0 K.", "The remaining notes are on the crystal's structure and ground state.", "The gap in r²SCAN+rVV10 is typically 20 to 30% too narrow, by our tests.", "With spin–orbit coupling a gap in r²SCAN+rVV10 is usually too narrow, so it needn't be nearer the real one than the gap without."], "caution": "Some of these results are doubtful; see the notes after them.", "structure": {"cell": {"a": 6.141, "c": 11.774}, "sites": [["Cd", "4a", 0, 0, 0], ["Be", "4b", 0, 0, 0.5], ["Te", "8d", 0.3002, 0.25, 0.125]], "relaxed_in": "r²SCAN+rVV10", "starting_structure": "a calculated one from the Alexandria database"}, "values": {"host_band_gap_eV": 2.73, "stable_charges": [1, -1, -3], "transition_levels": [{"charges": "+1/-1", "above_valence_band_eV": 1.09, "below_conduction_band_eV": 1.64}, {"charges": "-1/-3", "above_valence_band_eV": 2.53, "below_conduction_band_eV": 0.2}], "formation_energy_with_fermi_level_at_valence_band_top_eV": {"+1": 1.34, "0": 2.66, "-1": 3.52, "-2": 6.33, "-3": 8.59}, "formation_energy_with_fermi_level_in_mid_gap_eV": 2.15, "growth_for_these_energies": {"favours_the_defect": "most", "chemical_potentials_from_elements_at_0_K_eV": {"F": -5.29, "Te": -0.92}, "in_equilibrium_with": ["the phases into which the crystal would decompose, in its place", "elemental Be", "solid BeTe from the Materials Project", "solid BeF₂ from the Materials Project"]}, "capture_of_a_carrier": {"charge_before": 1, "captures": "electron", "zero_phonon_line_eV": 1.41, "relaxation_energy_eV": 0.94, "mean_phonon_energy_meV": 13, "huang_rhys_factor": 74.0, "classical_barrier_to_nonradiative_capture_eV": 0.06, "emission_peak_if_radiative_eV": null, "emission_width_at_300_K_eV": null}}, "ground_state": {"method": "r²SCAN+rVV10", "program": "our DFT code", "energy_above_hull_meV_per_atom": 18, "magnetic_order": "none"}, "notes_on_the_results": {"notes": ["Aligned by the mean electrostatic potential, HSE06's valence-band top lies 0.25 eV below r²SCAN+rVV10's, and its conduction-band bottom 0.19 eV above r²SCAN+rVV10's, whose gap is 2.29 eV with the supercell's settings. These values leave out spin–orbit coupling, which narrows the ground state's gap by 0.26 eV. Unless it is said below, a deep level stays put while those edges move, so its depth changes by that edge's shift.", "The level (+1/−1) takes more than one electron at once (negative U), and there the charge 0 lies 0.23 eV higher. The level (−1/−3) takes more than one electron at once (negative U), and there the charge −2 lies 0.28 eV higher.", "At a charge of +1, it has 2 Be at 1.62 Å, where Te had 2 Be at 2.46 Å and 2 Cd at 2.81 Å (of which 2 Cd are now 4.05 to 4.09 Å away), and lies 0.9 Å off the site. At a charge of −1, it has 2 Be at 1.61 Å, where Te had 2 Be at 2.46 Å and 2 Cd at 2.81 Å (of which 2 Cd are now 3.24 to 3.27 Å away), and lies 1.2 Å off the site, and 2 Cd atoms have moved 0.7 to 0.8 Å towards the defect's site. At a charge of −3, it has 2 Be at 1.55 to 1.58 Å, where Te had 2 Be at 2.46 Å and 2 Cd at 2.81 Å (of which 2 Cd are now 3.23 Å away), and lies 1.4 Å off the site, and 2 Be atoms have moved 1.2 to 1.4 Å towards the defect's site.", "These energies put the crystal 18 meV per atom above its competing phases of other formulas, which is within the functional's error, so it is taken as level with them, which narrows the chemical potentials' range or fixes them.", "At a charge of +1 the defect can capture an electron from the conduction-band bottom, which frees 1.41 eV. The atoms then move, by 14.7 amu^½ Å in mass-weighted distance, and give 0.94 eV to phonons, so the emission peaks at 0.47 eV. Of that relaxation, 0.06 eV is the correction for the cell's size, mostly for the ions' polarisation beyond it. The motion and its forces are only those within the cell. By the forces that set off that motion, the phonons' mean energy is 13 meV, and so the Huang–Rhys factor is 74. That makes the band 0.26 eV wide at half its height in the cold, and 0.52 eV at 300 K. The two states' parabolas cross 0.06 eV up, which is the classical barrier to capture without light. Any error in HSE06's gap passes into these energies. This capture is at the level (+1/0), 1.32 eV above the valence-band top and 1.41 eV below the conduction-band bottom. That isn't among the levels above, since the state at a charge of 0 misses being stable by 0.23 eV where it comes nearest. In that state, with one unpaired electron and 63% of the atoms' spin on two Cd and two Te, it has 2 Be at 1.62 Å, where Te had 2 Be at 2.46 Å and 2 Cd at 2.81 Å (of which 2 Cd are now 3.40 to 3.46 Å away), and lies 1.1 Å off the site. Stiff modes rule the phonons' mean energy, so the Huang–Rhys factor is a lower bound. By these energies so much of what the capture frees goes to phonons that it would hardly give light, so its peak and width are only for information. In our tests in GaN, this method's emission peaks were 0.15 to 0.9 eV too low.", "That near the conduction-band bottom, and at so high a charge, (−1/−3) may not lie in the gap at all, given the error of the correction for the cell's size.", "These further numbers aren't settled. At a charge of 0 the search for a trapped hole found one that is bound by 0.88 eV, but only 21% of it lies on its leading atom. The distortion that traps the hole costs 0.58 eV, so that its light would peak at 1.28 eV.", "The size correction reaches 2.0 eV, so the energy at a charge of −3 is less sure. Only the nearest neighbours are listed, so longer bonds may be left out. HSE06 often makes so wide a gap too narrow, by a few tenths of an eV or, in the widest, by over 2 eV, so levels may lie further from one edge or both than is given, and one just inside the true gap may be missed. The edges' error also passes into the formation energies of charged states, and of those with a shallow or localised carrier."], "on_the_method": {"known_error": "Twenty donors' levels were 0.15 eV from measured ones on average, but the seven deeper than 0.1 eV were 0.4 off and the worst 1.4; formation energies were 0.5 eV off for Schottky and Frenkel pairs, nearly all in halides, and a like calculation of neutral oxygen vacancies was 0.8 eV off."}}, "run_times": {"this_property": ["Our DFT code, r²SCAN single point, 2 runs (8 atoms): 7 s (75 k-points) and 13 s (200 k-points) on 4 vCPUs (AMD EPYC).", "Our DFT code, r²SCAN single point with band energies, 3 runs (8 atoms, 75 k-points): from 10 s (bands at 9 k-points) to 19 s (bands at 49 k-points) on 4 vCPUs (AMD EPYC), summing to 39 s.", "Our DFT code, HSE06 single point with band energies (8 atoms, 75 k-points, bands at 3 k-points): 84 s on 16 vCPUs (AMD EPYC).", "Our DFT code, r²SCAN single point with band energies (8 atoms, 5×5×5 k-mesh, bands at 4 k-points): 8 s on 4 vCPUs (AMD EPYC).", "Our DFT code, r²SCAN DFPT Γ-point phonons, permittivity and Born charges with their ground state (8 atoms, 75 k-points, further k-points of its own for the field's response): 38 s on 16 vCPUs (AMD EPYC).", "pydefect, finite-size charge corrections, 24 runs: 2 to 3 s each on 4 vCPUs (Intel Xeon), summing to 50 s.", "Its runs, timed or not, include those on the perfect crystal, and any on an element, but not those behind its hull of competing phases."]}}